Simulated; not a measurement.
{"material": "amorphous Ba₀.₆Al₀.₄O₁.₂ on 4H-SiC", "family": "amorphous insulators on GaN and silicon carbide", "design": {"channel": "4H-SiC", "host": "Ba", "guest": "Al", "share": 0.4, "nitrogen": 0}, "what": "one cell of amorphous Ba₀.₆Al₀.₄O₁.₂", "formula": "Al18Ba27O54", "method": "Quenched from the melt with the learned potential PET-MAD, which also gave the vibrations, and relaxed with its cell in r²SCAN (our DFT code). The gap with vibrations is from one snapshot, so its difference from the gap at rest is noisy. A gap is at Γ. It passes over one filled level for every 20 anions, and up to as many empty ones that are spread over fewer than ten atoms. Our DFT code is version 0.2.0, and VASP is version 6.6.1, in our patched build r10. PET-MAD gives forces in two ways, as the gradient of its energy and by a quicker direct prediction, which needn't agree with it. This cell was quenched with the gradient, and the glasses in the method's own check against measurements with the direct forces. The optical permittivity is from r²SCAN in VASP.", "check_against_measurements": {"summary": "Barriers for holes were compared with 18 photoemission values from three groups, mostly of simple oxides on GaN. A change of insulator within one group's values was 0.63 eV off, against 1.03 eV for predicting no change, but among the metal oxides alone it was hardly better than predicting no change. Barriers for electrons failed the same check (1.6 eV off, no better than no change), and oxynitrides, the interface's own dipole and the other properties are unchecked.", "properties": {"barrier for holes": {"bar": "missed, with an error in a change of 0.63 eV, where 0.5 was allowed and predicting no change gives 1.03", "least_change_taken_as_resolved": "0.65 eV"}}, "failed": {"barrier for electrons": "an error in a change of 1.63 eV, against a bar of 0.50 and 1.60 for predicting no change"}}, "known_limit": "Against 12 measured cases on GaN and SiC, ten of this method's conduction edges were within about 0.8 eV, as often high as low. MgO's was about 3 eV too low, and that of an oxide of Al and Ti 1.5 eV too high. So a change in the barrier for electrons between insulators was no better than predicting none.", "caveats": ["By our own rule, a cell is partly crystallised if its cations' strongest Bragg peak is over half a perfect crystal's. Glassy ones have 0.15 to 0.4 of it, and some lie between.", "The hybrid's gaps of these glasses can miss those of real films by about 2 eV either way. Silica's is 9.9 eV against a measured 8.9 (Afanas'ev and Stesmans, 2000), and MgO's barriers on GaN are 2.3 eV for holes and 0.1 for electrons, against a measured 1.2 and 2.8 (Supardan and colleagues, 2019)."], "quench_ps": 13.8, "partly_crystallised": false, "density_g_cm3": 4.55, "optical_permittivity_zz": 3.107, "gap_ev": {"r2scan": 2.943, "hse06": 3.82, "dielectric_dependent_pbe0": 5.134, "dielectric_dependent_pbe0_with_vibrations": 4.917}, "cations": {"Al": {"anions_around": 4.0, "median_bond_angstrom": 1.771}, "Ba": {"anions_around": 5.741, "median_bond_angstrom": 2.737}}, "largest_force_left_ev_angstrom": 0.053, "structure_from_learned_potential": {"lattice_angstrom": [[12.363, 0.0, 0.0], [0.0, 12.363, 0.0], [0.0, 0.0, 12.363]], "sites_fractional": [["Al", 0.5586, 0.1479, 0.5581], ["O", 0.9209, 0.5292, 0.5452], ["O", 0.9457, 0.3516, 0.7024], ["Ba", 0.6369, 0.1326, 0.8247], ["Al", 0.5615, 0.8401, 0.8882], ["Ba", 0.6789, 0.3249, 0.0874], ["Ba", 0.6314, 0.8647, 0.5435], ["Al", 0.906, 0.6477, 0.6284], ["O", 0.0672, 0.9661, 0.4702], ["O", 0.5651, 0.4976, 0.0091], ["O", 0.2619, 0.5574, 0.3244], ["Ba", 0.863, 0.9246, 0.6643], ["O", 0.5308, 0.8841, 0.378], ["Ba", 0.5049, 0.8378, 0.1652], ["O", 0.5704, 0.3479, 0.2628], ["Ba", 0.2473, 0.0665, 0.5709], ["Ba", 0.3394, 0.0046, 0.8759], ["O", 0.964, 0.1283, 0.3457], ["Al", 0.2238, 0.362, 0.5916], ["Ba", 0.0143, 0.3019, 0.4545], ["O", 0.8342, 0.9502, 0.4434], ["O", 0.564, 0.2627, 0.6543], ["Ba", 0.3679, 0.5668, 0.5122], ["O", 0.3087, 0.3601, 0.2219], ["Ba", 0.9914, 0.2368, 0.1703], ["Al", 0.6384, 0.6173, 0.9796], ["Ba", 0.6925, 0.025, 0.2962], ["O", 0.6122, 0.1872, 0.4315], ["Ba", 0.8479, 0.9729, 0.0279], ["Al", 0.2185, 0.4205, 0.3156], ["Al", 0.4257, 0.7686, 0.6856], ["O", 0.1618, 0.9703, 0.7411], ["Ba", 0.1656, 0.8048, 0.6029], ["O", 0.9902, 0.1199, 0.0016], ["Al", 0.9988, 0.4707, 0.6538], ["Al", 0.795, 0.7365, 0.1599], ["O", 0.547, 0.6903, 0.6616], ["Al", 0.5545, 0.0784, 0.05], ["O", 0.3346, 0.7525, 0.4033], ["O", 0.7199, 0.8556, 0.1764], ["Al", 0.9452, 0.0429, 0.4584], ["O", 0.9215, 0.1164, 0.5809], ["O", 0.3341, 0.7045, 0.1693], ["O", 0.9667, 0.5817, 0.7417], ["O", 0.9503, 0.9241, 0.8454], ["Ba", 0.0407, 0.1698, 0.7667], ["Ba", 0.1552, 0.98, 0.2804], ["Ba", 0.965, 0.5352, 0.1713], ["O", 0.138, 0.763, 0.2785], ["O", 0.5574, 0.7329, 0.9799], ["Ba", 0.9083, 0.7106, 0.9059], ["Ba", 0.7367, 0.5647, 0.4414], ["Ba", 0.5529, 0.4303, 0.8085], ["O", 0.872, 0.3789, 0.0884], ["O", 0.1507, 0.9492, 0.9739], ["Ba", 0.441, 0.5112, 0.1854], ["Al", 0.4546, 0.317, 0.5762], ["O", 0.1153, 0.7663, 0.8412], ["O", 0.1996, 0.1626, 0.9068], ["O", 0.355, 0.3865, 0.6469], ["O", 0.1585, 0.2405, 0.6122], ["O", 0.3208, 0.9891, 0.3924], ["O", 0.2397, 0.3723, 0.4499], ["O", 0.5499, 0.9619, 0.9619], ["O", 0.9702, 0.7609, 0.582], ["O", 0.4848, 0.1753, 0.967], ["Ba", 0.7787, 0.2699, 0.6104], ["O", 0.0825, 0.3966, 0.283], ["Al", 0.2631, 0.6973, 0.2926], ["Al", 0.3989, 0.8769, 0.4323], ["O", 0.4956, 0.0529, 0.1745], ["Al", 0.0918, 0.9047, 0.8474], ["O", 0.3161, 0.6801, 0.6794], ["Al", 0.6679, 0.6945, 0.7396], ["O", 0.42, 0.1827, 0.5326], ["O", 0.9264, 0.779, 0.1117], ["O", 0.0537, 0.5723, 0.9869], ["Ba", 0.1433, 0.7483, 0.0666], ["O", 0.6776, 0.8251, 0.8012], ["O", 0.633, 0.0509, 0.6242], ["Ba", 0.1824, 0.5826, 0.8177], ["O", 0.5187, 0.3999, 0.4789], ["O", 0.4113, 0.8678, 0.5785], ["O", 0.7552, 0.6419, 0.057], ["O", 0.8129, 0.661, 0.282], ["Ba", 0.3092, 0.2682, 0.037], ["O", 0.7698, 0.6859, 0.6399], ["O", 0.7474, 0.3704, 0.4309], ["Al", 0.1272, 0.0884, 0.0059], ["O", 0.6923, 0.1129, 0.0631], ["O", 0.1861, 0.1274, 0.13], ["Al", 0.6168, 0.3283, 0.3939], ["O", 0.7113, 0.3173, 0.8408], ["O", 0.6862, 0.5957, 0.8409], ["Ba", 0.4072, 0.1825, 0.311], ["O", 0.4453, 0.8411, 0.8052], ["Ba", 0.8708, 0.4319, 0.892], ["Ba", 0.9534, 0.7887, 0.3709], ["O", 0.1388, 0.4695, 0.6344]]}, "structure_after_r2scan": {"lattice_angstrom": [[12.354, 0.706, -0.088], [0.706, 12.073, 0.133], [-0.088, 0.133, 12.42]], "sites_fractional": [["Al", 0.5943, 0.1379, 0.5729], ["O", 0.9121, 0.5264, 0.5391], ["O", 0.9569, 0.3757, 0.7198], ["Ba", 0.7167, 0.103, 0.8341], ["Al", 0.5479, 0.8427, 0.8849], ["Ba", 0.6984, 0.3245, 0.1006], ["Ba", 0.6157, 0.8391, 0.5796], ["Al", 0.8595, 0.6501, 0.6086], ["O", 0.0371, 0.943, 0.4676], ["O", 0.5647, 0.5009, 0.045], ["O", 0.2711, 0.5471, 0.3462], ["Ba", 0.8887, 0.9748, 0.6236], ["O", 0.508, 0.7343, 0.4194], ["Ba", 0.483, 0.8522, 0.1713], ["O", 0.5749, 0.3086, 0.2614], ["Ba", 0.2234, 0.0494, 0.5517], ["Ba", 0.3986, 0.0855, 0.7925], ["O", 0.1036, 0.1365, 0.3799], ["Al", 0.2365, 0.3543, 0.6061], ["Ba", 0.0257, 0.3265, 0.4651], ["O", 0.9164, 0.0502, 0.2857], ["O", 0.5884, 0.2611, 0.6559], ["Ba", 0.3845, 0.5747, 0.534], ["O", 0.3137, 0.3468, 0.2366], ["Ba", 0.0366, 0.2376, 0.1859], ["Al", 0.6235, 0.6168, 0.9932], ["Ba", 0.695, 0.0582, 0.2654], ["O", 0.631, 0.1733, 0.4421], ["Ba", 0.9049, 0.0102, 0.0576], ["Al", 0.2279, 0.4135, 0.3342], ["Al", 0.3966, 0.7736, 0.7038], ["O", 0.1009, 0.9764, 0.7126], ["Ba", 0.1188, 0.777, 0.6028], ["O", 0.0306, 0.1626, 0.9939], ["Al", 0.9989, 0.4898, 0.6545], ["Al", 0.7786, 0.7493, 0.1522], ["O", 0.5116, 0.6697, 0.6916], ["Al", 0.5684, 0.0855, 0.0272], ["O", 0.2702, 0.7611, 0.4242], ["O", 0.6902, 0.8592, 0.2045], ["Al", 0.9838, 0.0749, 0.4101], ["O", 0.9148, 0.1541, 0.5132], ["O", 0.3186, 0.7182, 0.1954], ["O", 0.9591, 0.6198, 0.715], ["O", 0.9146, 0.9663, 0.8426], ["Ba", 0.0571, 0.1879, 0.7861], ["Ba", 0.1857, 0.9488, 0.2809], ["Ba", 0.9712, 0.5448, 0.1724], ["O", 0.1048, 0.7349, 0.266], ["O", 0.5342, 0.7415, 0.9854], ["Ba", 0.8772, 0.7386, 0.8936], ["Ba", 0.7045, 0.5992, 0.4073], ["Ba", 0.5521, 0.3904, 0.8414], ["O", 0.8848, 0.3755, 0.1082], ["O", 0.1179, 0.9462, 0.9624], ["Ba", 0.4424, 0.5011, 0.2141], ["Al", 0.4617, 0.303, 0.5847], ["O", 0.0753, 0.7741, 0.8291], ["O", 0.2424, 0.1365, 0.9079], ["O", 0.3652, 0.3804, 0.6612], ["O", 0.196, 0.2283, 0.6487], ["O", 0.3727, 0.9555, 0.3685], ["O", 0.2487, 0.3473, 0.4642], ["O", 0.5632, 0.9746, 0.9365], ["O", 0.8528, 0.7788, 0.543], ["O", 0.5116, 0.2005, 0.9418], ["Ba", 0.7826, 0.3326, 0.6146], ["O", 0.0922, 0.4081, 0.2967], ["Al", 0.2387, 0.687, 0.3061], ["Al", 0.3904, 0.8283, 0.4421], ["O", 0.4964, 0.076, 0.1472], ["Al", 0.0589, 0.9177, 0.835], ["O", 0.2882, 0.6939, 0.6981], ["Al", 0.6408, 0.6569, 0.7533], ["O", 0.4466, 0.1575, 0.564], ["O", 0.8999, 0.7999, 0.0995], ["O", 0.0451, 0.5786, 0.9796], ["Ba", 0.1342, 0.7468, 0.058], ["O", 0.6581, 0.7924, 0.7993], ["O", 0.67, 0.0277, 0.6359], ["Ba", 0.169, 0.5808, 0.8222], ["O", 0.4943, 0.3753, 0.4679], ["O", 0.3902, 0.8589, 0.5826], ["O", 0.7436, 0.6553, 0.0529], ["O", 0.8197, 0.664, 0.2677], ["Ba", 0.34, 0.2266, 0.0671], ["O", 0.7269, 0.6284, 0.6432], ["O", 0.7183, 0.3943, 0.4258], ["Al", 0.1565, 0.0769, 0.9986], ["O", 0.7056, 0.1052, 0.0559], ["O", 0.2107, 0.0832, 0.129], ["Al", 0.6128, 0.3177, 0.3959], ["O", 0.7416, 0.303, 0.8461], ["O", 0.6685, 0.5658, 0.8628], ["Ba", 0.4106, 0.175, 0.3444], ["O", 0.4298, 0.8671, 0.8017], ["Ba", 0.8731, 0.4364, 0.9104], ["Ba", 0.9272, 0.8173, 0.3401], ["O", 0.1393, 0.4704, 0.6336]]}, "run_times": ["r²SCAN and HSE06 on the channel's crystal in our DFT code (8 atoms): 8 s on 16 vCPUs (Intel Xeon).", "melt and quench of the insulator on the channel with PET-MAD, 10 runs (279 atoms): 486 to 1,387 s each on 16 vCPUs (AMD EPYC, Intel Xeon).", "r²SCAN relaxation of the stack in our DFT code, 10 runs (375 atoms): 350 to 1,085 s each on 16 vCPUs (Intel Xeon).", "melt, quench and vibrations of the glass with PET-MAD, on its energy's gradient, 6 runs (99 atoms): 3,302 to 3,413 s each on 4 vCPUs (AMD EPYC).", "r²SCAN relaxation of the glass in our DFT code, 6 runs (99 atoms): 122 to 548 s each on 16 vCPUs (AMD EPYC).", "levels of the glass in our DFT code, once with HSE06 and twice with dielectric-dependent PBE0, 6 runs (99 atoms): 200 to 406 s each on 16 vCPUs (AMD EPYC)."]}